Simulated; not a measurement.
{"formula": "Ba3Bi2O7", "space_group": "I4/mmm", "property": "orbital make-up of the electronic states", "method": {"name": "r²SCAN, with Löwdin's projections of the states", "program": "our DFT code", "known_error": "In our tests on 61 crystals, our DFT code and VASP agreed within 0.05 eV on a centre and 1 point on a share nine times in ten, but another choice of orbitals often changes a share by 10 to 60% of itself, and typically moves a centre by 0.1 eV, or by 0.3 for an early metal's d and 0.7 for a metal's p."}, "notes": ["Our DFT code projects the states on free atoms' orbitals, made orthogonal by Löwdin's method, and our own script averages over energy, so counts and shares are approximate.", "A shell's centre is the mean energy of the middle 80% of its filled states, over all its element's atoms, and its marks are the means around their 10% and 90% points. Its count includes its share of the bonds, so a formally empty shell has one too.", "What a shell has below the lowest energy that is counted, as in the 2s bands of N, O and F, is left out, so its count can be short.", "Energies are from the Fermi level, and states are counted down to −12 eV, or −17 for Ba 5p and Bi 6s. A shell may have gaps between its marks, so its centre is a mean and needn't be a level. Weight in a distant band can pull a mark far out, and the centre too.", "Densities of states are of both spins, and are converged to about 5%, except beside narrow peaks and in dips. Those at the Fermi level are averaged over about 0.1 eV, so beside a steep edge they take in its tail.", "The rest of the states lies in shells that aren't named, such as most elements' outer s, or in no orbital, as between the atoms. Most metals' empty p shells aren't projected on, so their neighbours' counts and shares take in part of that weight.", "The empty d shell of Ba is projected on for the shares, and not for the counts.", "The d shell of Ba is wide enough to take in part of the neighbours' states, so its weight at the Fermi level can be too high.", "These states are calculated without spin–orbit coupling, which would split Ba 5p and Bi 6p."], "caution": "The crystal's structure or ground state is in some doubt; see the notes after the results.", "structure": {"cell": {"a": 4.376, "c": 22.163}, "sites": [["Ba", "2a", 0, 0, 0], ["Ba", "4e", 0, 0, 0.186], ["Bi", "4e", 0, 0, 0.3998], ["O", "2b", 0, 0, 0.5], ["O", "4e", 0, 0, 0.3006], ["O", "8g", 0, 0.5, 0.0987]], "relaxed_in": "r²SCAN", "starting_structure": "a calculated one from the Alexandria database"}, "values": {"filled_shells": {"Ba 5p": {"electrons_per_atom": 5.9, "centre_eV": -12.84, "lower_mark_eV": -13.2, "upper_mark_eV": -12.4}, "Bi 6s": {"electrons_per_atom": 1.4, "centre_eV": -9.1, "lower_mark_eV": -11.8, "upper_mark_eV": -1.0}, "Bi 6p": {"electrons_per_atom": 1.2, "centre_eV": -5.25, "lower_mark_eV": -7.1, "upper_mark_eV": -3.1}, "O 2p": {"electrons_per_atom": 5.1, "centre_eV": -3.32, "lower_mark_eV": -5.7, "upper_mark_eV": -2.3}}, "states_at_the_fermi_level_per_eV_per_atom": 0.15, "mean_states_per_eV_per_atom_in_ranges_from_the_fermi_level": {"−1.5 to 0 eV": 0.086, "−0.3 to 0 eV": 0.14, "0 to 0.3 eV": 0.13, "0 to 1.5 eV": 0.1}, "shares_at_the_fermi_level_percent": {"O 2p": 60, "Bi 6s": 26, "Bi 6p": 6, "Ba 5d": 2, "the rest": 6}, "states_at_the_fermi_level_per_eV_per_atom_of_its_element": {"Ba 5d": 0.011, "Bi 6s": 0.23, "Bi 6p": 0.05, "O 2p": 0.15}}, "ground_state": {"method": "r²SCAN", "program": "our DFT code", "energy_above_hull_meV_per_atom": 21, "magnetic_order": "none"}, "notes_on_the_results": {"notes": ["Within 1.5 eV of the Fermi level the density of states, per eV and atom and averaged over about 0.1 eV, is highest (0.15) at +0.05 eV. It stays above half of that from −0.72 to +1.18 eV. Within 1.5 eV of the Fermi level it is lowest (0.042) at the upper end of that range.", "The remaining notes are on the crystal's structure and ground state.", "The crystal lies 21 meV per atom above another structure of this formula, one built by analogy with a form of Ba₃Sn₂O₇, in space group P2_1/m.", "By the formula's charges, its Bi has a partly filled s shell, so in the real crystal those ions may split into two valences and open a gap. In our tests BaBiO₃, SrBiO₃ and BiO₂ were metals with one Bi site, but had gaps in lower forms with two."]}, "run_times": {"this_property": ["Our DFT code, r²SCAN single point with density of states, 2 runs (12 atoms, 8×8×8 k-mesh, 15×15×15 k-mesh for the density of states): 23 to 28 s each on 16 vCPUs (AMD EPYC).", "Of these, the runs added for the analysis of the shells (methods run: r²SCAN) used 6.1 vCPU-minutes.", "Of these, the runs added for the analysis of the Fermi level (methods run: r²SCAN) used 7.5 vCPU-minutes.", "A calculation may also rest on runs that weren't added for it."]}}